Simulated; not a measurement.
{"formula": "NiPdO3", "space_group": "R-3", "property": "altermagnetism and spin splitting", "method": {"name": "r²SCAN+U (U = 2.4 eV on Ni)", "program": "dft", "known_error": "Its classing of a given order agreed with a second analysis for all 137 antiferromagnets in our tests, so it is as sure as the calculated order and structure."}, "notes": ["These values belong to the calculated collinear order, which may well not be the real one, and another order would have others.", "The remaining notes are on the crystal's structure and ground state.", "In our tests on oxides of divalent Mn or Ni, the gap in r²SCAN with a U was mostly too narrow, by up to 1.8 eV.", "r²SCAN+U can choose the wrong magnetic order, or give one to a crystal that really has none."], "values": {"is_altermagnet": false, "largest_spin_moment_within_a_sphere_μB": 1.65}, "structure": {"cell": {"a": 5.096, "c": 13.755}, "sites": [["Ni", "6c", 0, 0, 0.1434], ["Pd", "6c", 0, 0, 0.3429], ["O", "18f", 0.0071, 0.3076, 0.2507]], "relaxed_in": "r²SCAN+U (U = 2.4 eV on Ni)", "starting_structure": "a guess, made by putting other elements into another crystal's structure, and relaxing or resizing it with learned potentials"}, "ground_state": {"method": "r²SCAN+U", "program": "dft", "energy_above_hull_meV_per_atom": 0, "magnetic_order": "antiferromagnetic"}, "notes_on_the_results": {"notes": ["In the calculated order, spins are opposed in all of the Ni–Ni pairs at 3.01 Å and in all at 3.94 Å. The real crystal's pattern can be another.", "It isn't an altermagnet, since an inversion takes one spin's atoms to the other's, which makes the two spins' bands the same at every k-point. None of the orders that were searched is one."]}}